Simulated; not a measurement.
{"material": "amorphous SiO₂/largely crystalline HfO₂ with an oxide layer of 75% Gd and 25% V", "family": "dipole layers between amorphous silica and largely crystalline hafnia", "design": {"dopant": "V", "codopant": "Gd", "share": 75}, "added_cations_1e14_per_cm2": {"Gd": 5.44, "V": 1.81}, "method": "Learned potentials made this structure. NEP89 quenched the two films, and PET-MAD relaxed them, and then, with every mass set to 25 u, melted the middle of the stack at 5000 K, held it at 3200 K for 4.5 ps, cooled it to 1400 K in 9 ps and then to 100 K, and relaxed it. r²SCAN in VASP at 420 eV (PAW, Γ point, dipole correction) then relaxed it for up to 12 steps, towards 0.12 eV/Å. Atoms tagged 0 stayed where the potentials put them, and those tagged 2 moved as one body. A threshold shift is the vacuum step of a blank, which is the same stack with a layer of HfO₂, less this stack's. The learned potential is poor for open 4f shells, so it melted Y in place of Gd, and only the DFT relaxation tells the two apart. There Gd is trivalent, with its 4f electrons held in the core, so their levels are left out of the gap. Our DFT code has no PAW file of Eu, Gd or Yb with 4f in the core, so VASP calculated these cells. The undoped ones are our DFT code's.", "check_against_measurements": "This method missed its check: for six elements, differences between mean shifts were 0.32 V off, where 0.25 was allowed and predicting no change gives 0.44. That supports a large change's direction, and not its size. The other quantities are unchecked. Measured with Gd alone, in other stacks: about −0.35 V from a cap of unknown dose, though +0.11 V without the gate's silicon overlayer (Caraveo-Frescas et al., Applied Physics Letters, 2012). No measured shift was compared for V.", "limits": "There is no silicon channel, gate metal or fixed charge, and the layer was put at the interface by hand. The potentials have no explicit long-range electrostatics. PET-MAD's energies favour large dipoles more than r²SCAN's do, so it probably exaggerates differences between layers. The slab's free faces can set its gap. The melt's height is fixed by an assumed volume for each oxide, which the added thickness mostly repeats.", "note": "This is one small glass. Its step scatters from glass to glass by 0.6 to 1.2 V, depending on the layer, so only the mean of many is a prediction. A state's shares are of its weight inside VASP's PAW spheres, and another division would give other shares.", "zero_of_the_shifts": "The blank only adds HfO₂ to HfO₂, which should shift nothing, yet its vacuum step lies 0.26 ± 0.05 V from that of the stack with no layer, for an unknown cause. So the zero of these shifts is unsure by about that much, and those from the blank were mostly more negative than the measured ones.", "threshold_shift_of_all_cells_V": {"mean": -0.349, "standard_error": 0.066, "cells": 128, "mean_from_the_stack_with_no_layer": -0.084}, "r2SCAN": {"vacuum_step_hafnia_less_silica_eV": -0.55, "slab_gap_eV": 3.0, "highest_filled_state_shares": {"O": 0.95, "Si": 0.0, "Hf": 0.05, "Gd": 0.0, "V": 0.0}, "lowest_empty_state_shares": {"O": 0.17, "Si": 0.01, "Hf": 0.0, "Gd": 0.04, "V": 0.78}, "threshold_shift_V": -0.366, "largest_force_left_eV_per_angstrom": 0.216, "dopants": {"Gd": {"effective_coordination_number": 4.66, "oxygen_bond_angstrom": 2.233, "share_of_its_oxygens_on_Si": 0.19, "share_of_its_oxygens_on_Hf": 0.48}, "V": {"effective_coordination_number": 3.89, "oxygen_bond_angstrom": 1.713, "share_of_its_oxygens_on_Si": 0.25, "share_of_its_oxygens_on_Hf": 0.0}}, "Si_O_Si_bridges": 45, "oxygens_on_one_Si": 6, "O_O_bonds": 0}, "structure_from_the_learned_potentials": {"cell_angstrom": [10.5, 10.5, 30.0], "elements": "O O O O O O O O O O Si O O Si O Si O Si Si Si O O Si O Si Si O O O O O O O O O Si Si Si Si O O O O Si Si Si Si O O O O O O Si O Si Si Si O Si Si O O O Si O O O O O O O O O Hf O O Hf O O O O Hf Hf O Hf Hf O O O O O O O Hf Hf Hf O O O Hf O O O O Hf O O O O O Hf Hf O O O O Hf O O O Hf Hf O O Hf Hf O O O Hf O Hf O O Hf Hf O Hf O Hf O O O Gd O O O O Gd O V O Gd O O O Gd O V O O Gd Gd O O", "tags": "1111110101100110011011001100011111101000000011001010110101000101010000002122121222221111211211111221122111122212122222112121221122222111112122111111111111111111111111", "positions_angstrom": [[1.035, 6.907, 11.751], [3.419, 6.794, 12.817], [9.563, 10.349, 11.062], [1.483, 0.393, 10.001], [9.994, 4.463, 11.044], [10.31, 3.662, 13.577], [4.453, 9.65, 6.994], [9.316, 0.346, 13.818], [8.537, 1.467, 6.546], [8.944, 6.784, 11.109], [2.442, 6.045, 11.743], [7.376, 3.233, 5.232], [0.946, 4.693, 7.234], [3.921, 1.916, 12.784], [5.693, 10.322, 10.592], [6.876, 3.673, 9.156], [5.668, 2.308, 6.758], [5.853, 10.236, 12.179], [1.838, 1.923, 10.439], [7.638, 4.477, 6.274], [7.529, 4.697, 10.21], [6.944, 2.123, 9.705], [7.037, 1.801, 6.018], [3.736, 7.984, 9.053], [0.477, 3.761, 12.11], [10.471, 10.322, 9.732], [4.227, 7.091, 6.646], [0.634, 2.072, 6.826], [2.06, 8.692, 7.128], [9.764, 8.553, 12.837], [4.315, 3.402, 13.39], [3.349, 5.895, 10.373], [7.381, 9.811, 12.486], [0.738, 2.281, 11.579], [0.313, 5.185, 15.754], [10.15, 5.696, 7.258], [9.824, 4.845, 14.574], [1.544, 3.213, 7.564], [5.978, 0.838, 9.405], [6.539, 0.26, 5.641], [0.088, 8.867, 8.96], [5.784, 6.479, 8.623], [7.687, 3.846, 7.772], [4.573, 2.698, 7.883], [4.893, 7.509, 12.677], [4.611, 6.828, 9.78], [0.469, 8.68, 7.378], [9.09, 5.178, 6.133], [5.415, 7.214, 11.142], [5.279, 3.87, 8.798], [4.819, 9.146, 12.794], [10.352, 9.984, 6.602], [3.257, 2.01, 11.269], [8.998, 9.935, 12.512], [9.738, 0.863, 8.733], [10.01, 7.076, 12.303], [5.798, 6.813, 7.016], [8.986, 5.423, 10.232], [4.536, 1.378, 8.839], [9.944, 0.983, 7.132], [3.575, 8.362, 7.464], [5.82, 7.049, 13.887], [6.461, 5.6, 6.187], [1.892, 4.578, 12.18], [6.073, 9.755, 6.857], [5.614, 2.329, 15.744], [9.519, 5.755, 8.751], [6.605, 8.215, 6.705], [3.15, 3.108, 7.223], [6.627, 10.364, 8.273], [1.504, 2.949, 9.151], [10.481, 7.232, 6.861], [4.654, 1.352, 22.95], [7.837, 0.711, 16.174], [1.152, 8.073, 24.34], [1.149, 9.327, 22.757], [8.193, 0.211, 19.172], [6.401, 5.489, 23.239], [2.707, 6.01, 17.368], [1.154, 6.602, 22.952], [6.4, 4.114, 24.71], [8.148, 9.329, 22.757], [9.901, 5.49, 23.24], [4.654, 2.822, 24.341], [4.717, 5.304, 19.201], [1.185, 3.792, 20.658], [9.941, 1.426, 18.975], [9.86, 5.212, 21.127], [8.151, 6.604, 22.95], [8.224, 5.315, 19.078], [1.413, 2.57, 18.957], [1.155, 4.076, 22.76], [6.362, 8.004, 20.618], [6.449, 10.459, 21.133], [2.895, 6.453, 19.36], [1.101, 9.169, 20.668], [3.018, 1.271, 19.329], [2.903, 1.674, 24.767], [2.901, 4.115, 24.718], [9.836, 2.732, 20.497], [8.077, 3.922, 20.579], [9.897, 1.675, 24.767], [2.903, 6.925, 24.768], [6.471, 5.253, 21.043], [9.954, 7.939, 21.014], [6.487, 6.571, 19.183], [4.428, 7.768, 18.781], [6.401, 9.365, 24.715], [8.152, 1.357, 22.941], [4.652, 6.604, 22.948], [2.882, 10.496, 21.0], [9.899, 0.239, 23.24], [4.671, 3.876, 20.633], [6.4, 6.923, 24.766], [9.901, 6.925, 24.766], [4.658, 9.328, 22.755], [4.649, 4.077, 22.759], [2.901, 0.239, 23.24], [2.859, 7.973, 20.799], [7.665, 2.705, 18.79], [1.151, 1.352, 22.957], [4.613, 9.048, 20.556], [4.653, 8.073, 24.339], [2.941, 2.718, 20.899], [2.902, 9.366, 24.708], [8.152, 2.823, 24.336], [6.371, 1.276, 19.581], [6.405, 2.696, 21.006], [8.152, 4.081, 22.754], [6.406, 1.672, 24.764], [8.151, 8.074, 24.341], [9.9, 4.117, 24.711], [6.404, 0.237, 23.239], [2.852, 5.218, 21.05], [1.005, 5.179, 19.15], [9.883, 6.571, 19.57], [8.224, 9.211, 20.604], [3.12, 3.357, 15.947], [1.152, 2.825, 24.344], [4.696, 2.472, 19.076], [2.902, 5.487, 23.244], [9.896, 9.366, 24.712], [9.919, 10.462, 21.113], [8.338, 7.82, 19.075], [4.079, 0.455, 15.667], [1.069, 7.801, 18.942], [8.339, 4.548, 15.204], [9.561, 6.173, 13.613], [4.784, 10.473, 19.143], [1.65, 9.291, 17.255], [5.415, 1.183, 12.743], [4.577, 3.585, 15.151], [3.417, 8.884, 15.976], [7.385, 6.602, 15.209], [1.008, 10.496, 19.076], [9.919, 2.507, 17.29], [5.264, 5.066, 15.531], [1.399, 4.055, 17.176], [2.806, 0.693, 17.336], [8.921, 10.149, 15.438], [10.329, 9.971, 16.366], [3.107, 1.106, 13.9], [4.354, 6.996, 16.497], [7.87, 2.85, 16.623], [8.184, 8.656, 15.288], [6.473, 6.816, 17.151]]}, "structure_after_r2SCAN": {"cell_angstrom": [10.5, 10.5, 30.0], "elements": "O O O O O O O O O O Si O O Si O Si O Si Si Si O O Si O Si Si O O O O O O O O O Si Si Si Si O O O O Si Si Si Si O O O O O O Si O Si Si Si O Si Si O O O Si O O O O O O O O O Hf O O Hf O O O O Hf Hf O Hf Hf O O O O O O O Hf Hf Hf O O O Hf O O O O Hf O O O O O Hf Hf O O O O Hf O O O Hf Hf O O Hf Hf O O O Hf O Hf O O Hf Hf O Hf O Hf O O O Gd O O O O Gd O V O Gd O O O Gd O V O O Gd Gd O O", "tags": "1111110101100110011011001100011111101000000011001010110101000101010000002122121222221111211211111221122111122212122222112121221122222111112122111111111111111111111111", "positions_angstrom": [[1.06, 6.946, 11.624], [3.4, 6.867, 12.784], [9.545, 10.389, 11.034], [1.492, 0.394, 9.999], [10.011, 4.47, 11.044], [10.399, 3.684, 13.582], [4.453, 9.65, 6.994], [9.399, 0.393, 13.769], [8.537, 1.467, 6.546], [8.941, 6.796, 11.078], [2.46, 6.078, 11.704], [7.376, 3.233, 5.232], [0.946, 4.693, 7.234], [3.981, 2.039, 12.698], [5.719, 10.312, 10.581], [6.876, 3.673, 9.156], [5.668, 2.308, 6.758], [5.866, 10.285, 12.168], [1.857, 1.926, 10.425], [7.638, 4.477, 6.274], [7.537, 4.691, 10.21], [6.943, 2.124, 9.703], [7.037, 1.801, 6.018], [3.736, 7.984, 9.053], [0.518, 3.775, 12.098], [10.478, 10.326, 9.728], [4.227, 7.091, 6.646], [0.634, 2.072, 6.826], [2.06, 8.692, 7.128], [9.796, 8.585, 12.763], [4.451, 3.539, 13.217], [3.394, 5.888, 10.364], [7.39, 9.868, 12.506], [0.779, 2.292, 11.577], [0.323, 5.289, 15.724], [10.15, 5.696, 7.258], [9.886, 4.9, 14.518], [1.544, 3.213, 7.564], [5.978, 0.838, 9.405], [6.539, 0.26, 5.641], [0.088, 8.867, 8.96], [5.784, 6.479, 8.623], [7.687, 3.846, 7.772], [4.573, 2.698, 7.883], [4.864, 7.601, 12.664], [4.631, 6.845, 9.784], [0.469, 8.68, 7.378], [9.09, 5.178, 6.133], [5.417, 7.274, 11.144], [5.279, 3.87, 8.798], [4.787, 9.236, 12.765], [10.352, 9.984, 6.602], [3.298, 2.061, 11.195], [9.013, 9.968, 12.491], [9.738, 0.863, 8.733], [10.054, 7.115, 12.223], [5.798, 6.813, 7.016], [8.993, 5.419, 10.232], [4.536, 1.378, 8.839], [9.944, 0.983, 7.132], [3.575, 8.362, 7.464], [5.777, 7.196, 13.899], [6.461, 5.6, 6.187], [1.916, 4.619, 12.162], [6.073, 9.755, 6.857], [5.71, 2.441, 15.606], [9.519, 5.755, 8.751], [6.605, 8.215, 6.705], [3.15, 3.108, 7.223], [6.627, 10.364, 8.273], [1.504, 2.949, 9.151], [10.481, 7.232, 6.861], [4.732, 1.484, 22.785], [7.798, 0.748, 16.074], [1.23, 8.206, 24.174], [1.227, 9.459, 22.591], [8.258, 0.368, 19.051], [6.478, 5.621, 23.074], [2.752, 6.146, 17.246], [1.232, 6.734, 22.787], [6.478, 4.246, 24.544], [8.226, 9.461, 22.592], [9.979, 5.623, 23.074], [4.731, 2.954, 24.176], [4.788, 5.468, 19.072], [1.248, 3.928, 20.525], [10.049, 1.5, 18.918], [9.938, 5.35, 20.984], [8.229, 6.737, 22.784], [8.311, 5.457, 18.954], [1.463, 2.671, 18.868], [1.232, 4.208, 22.594], [6.418, 8.153, 20.465], [6.52, 10.591, 20.984], [2.961, 6.594, 19.235], [1.18, 9.277, 20.537], [3.098, 1.41, 19.217], [2.981, 1.806, 24.602], [2.979, 4.247, 24.553], [9.898, 2.878, 20.365], [8.149, 4.05, 20.44], [9.974, 1.808, 24.602], [2.981, 7.058, 24.602], [6.552, 5.39, 20.884], [10.02, 8.087, 20.873], [6.587, 6.696, 19.087], [4.445, 7.937, 18.641], [6.479, 9.498, 24.55], [8.23, 1.489, 22.776], [4.729, 6.736, 22.783], [2.963, 10.625, 20.86], [9.977, 0.372, 23.075], [4.739, 4.02, 20.487], [6.478, 7.055, 24.601], [9.979, 7.057, 24.6], [4.735, 9.46, 22.589], [4.726, 4.209, 22.593], [2.979, 0.372, 23.074], [2.925, 8.101, 20.674], [7.693, 2.874, 18.696], [1.228, 1.484, 22.791], [4.672, 9.185, 20.41], [4.731, 8.205, 24.174], [3.018, 2.858, 20.754], [2.98, 9.498, 24.543], [8.229, 2.956, 24.17], [6.43, 1.43, 19.47], [6.465, 2.839, 20.889], [8.229, 4.213, 22.588], [6.484, 1.804, 24.599], [8.228, 8.206, 24.175], [9.978, 4.249, 24.546], [6.482, 0.369, 23.074], [2.923, 5.348, 20.9], [1.073, 5.305, 19.028], [9.956, 6.704, 19.449], [8.282, 9.353, 20.458], [3.239, 3.53, 15.781], [1.229, 2.957, 24.179], [4.764, 2.622, 18.946], [2.98, 5.619, 23.079], [9.974, 9.499, 24.547], [10.001, 10.615, 20.935], [8.408, 7.956, 18.966], [4.186, 0.572, 15.572], [1.137, 7.915, 18.832], [8.39, 4.595, 15.081], [9.672, 6.206, 13.532], [4.851, 10.628, 19.01], [1.735, 9.384, 17.136], [5.45, 1.255, 12.682], [4.71, 3.714, 14.993], [3.503, 9.014, 15.845], [7.432, 6.644, 15.132], [1.123, 10.608, 18.966], [9.974, 2.522, 17.2], [5.449, 5.163, 15.423], [1.512, 4.145, 17.073], [2.862, 0.855, 17.209], [8.966, 10.222, 15.395], [10.359, 10.117, 16.362], [3.141, 1.311, 13.841], [4.438, 7.115, 16.385], [7.933, 2.932, 16.536], [8.326, 8.683, 15.208], [6.567, 6.929, 17.075]]}, "run_times": ["melt and quench of 2 cells with the learned potential PET-MAD, 64 runs (166 atoms): 2,123 to 7,068 s each on 4 vCPUs (AMD EPYC, Intel Xeon).", "r²SCAN relaxation in VASP, 128 runs (166 atoms): 1,186 to 7,533 s each on 16 vCPUs (AMD EPYC, Intel Xeon).", "HSE06 single point in VASP, 4 runs (166 atoms): 1,596 to 2,105 s each on 16 vCPUs (AMD EPYC)."]}